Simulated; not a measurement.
{"material": "R-3m Bi(0001) on Pm-3m TiIr₃(100)", "family": "joints between two conductors", "design": {"substrate": "TiIr3", "film": "Bi", "fit": 1}, "method": "One abrupt interface between two stoichiometric slabs in vacuum, at 0 K, with the film strained to the substrate. Indices are on the axes of each space group's standard setting. Each crystal was relaxed beforehand in r²SCAN+rVV10 in VASP. The learned potential PET-MAD ranked its faces and endings, and with D3 chose the arrangement, and but for magnetic metals and some other magnets set the film's thinning and inner displacements and each slab's far face, which DFT holds as they are. r²SCAN+rVV10 in our DFT code (PAW, 480 eV, dipole correction) relaxed up to 6 Å on each side of the interface, and the same atoms of each slab alone, for up to three pairs of endings. The values are those of the pair with the highest work of separation less the cost of its two cuts, which is the potential's less what the bare slabs gain in DFT.", "check_against_measurements": {"summary": "The works were compared with published values for 30 pairs. The 6 pairs of solid elements, whose values rest on estimated surface energies, were 0.27 J/m² off (root mean square), but the 24 of a metal on a carbide, nitride or boride, mostly measured as liquid drops and then raised by 28% (the median by which the solid metals' calculated surface energies exceed their liquids' measured surface tensions), were 1.3 J/m² too high on average, and their differences hardly beat predicting none (1.15 against 1.26 J/m²). The work functions of 41 faces, nearly all of elements, were 0.31 eV off, and 0.11 eV too low on average. Works between other compounds, and the distance, are unchecked. About a fifth of the library was added after this comparison: most of its magnets, ordered alloys and semimetals, every crystal of over 24 atoms, and those with Pr, Nd or a noble gas.", "properties": {"work of separation": {"bar": "missed, with an error in a change of 1.18 J/m², against a bar of 0.45 and 1.44 for predicting no change", "least_change_taken_as_resolved": "1.45 J/m²"}, "contact potential": {"bar": "missed, with an error in a change of 0.41 eV, against a bar of 0.30 and 0.82 for predicting no change", "least_change_taken_as_resolved": "0.45 eV"}}}, "warnings": ["Nothing tests how far the two crystals would react in time, or whether this interface could be grown. Other faces, endings or oxygen contents can give very different values."], "caution": "Some of these results are doubtful; see the notes after them.", "substrate": {"formula": "TiIr3", "space_group": "Pm-3m", "lattice_lengths_A": [3.841, 3.841, 3.841], "face": "(100)", "cells_in_the_ending": 1, "outer_planes_before_relaxing": "TiIr, Ir₂ at 1.9 Å", "on_the_relaxed_bare_face": "each element's outermost atom lies at a depth of 0.0 Å for Ir and 0.1 Å for Ti", "bare_work_function_eV": 5.11}, "film": {"formula": "Bi", "space_group": "R-3m", "lattice_lengths_A": [4.524, 4.524, 12.052], "face": "(0001)", "cells_in_the_ending": 1, "outer_planes_before_relaxing": "Bi, Bi at 1.6 Å", "note": "The lattice lengths are the unstrained crystal's, and the bare levels the strained film's.", "bare_work_function_eV": 4.15}, "fit": "5 cells of Bi(0001) on 6 of TiIr₃(100), with [10-10] along [010], in 88.5 Å² and 102 atoms; the film is strained by +1.9% and −2.0% in the plane and +0.3% along its normal", "values": {"work_of_separation_J_per_m2": 2.58, "shortest_distance_across_A": 2.82, "contact_potential_eV": -0.96}, "standard_errors": {"work_of_separation_J_per_m2": 0.04, "contact_potential_eV": 0.02, "shortest_distance_across_A": 0.04}, "definitions": {"work_of_separation_J_per_m2": "The energy to part the interface into two relaxed slabs, with the film still strained.", "shortest_distance_across_A": "The shortest distance between an atom of the substrate and one of the film.", "contact_potential_eV": "The film's work function less the substrate's, on the bare faces that join.", "standard_errors": "Rough allowances for tied endings, a field in a slab, charge in r²SCAN's bands or a semimetal's gap on the k-mesh. They aren't statistical, and leave out the method's own error."}, "search": ["the learned potential PET-MAD, with D3's dispersion, relaxed 32 placings of 2 pairs of endings, and has a work of separation of 2.45 J/m² for this one", "TiIr₃ ends, before relaxing and in one cell of its face, in TiIr, Ir₂ at 1.9 Å", "Bi ends, before relaxing and in one cell of its face, in Bi, Bi at 1.6 Å"], "other_endings": ["in the same DFT with TiIr₃ ending in Ir₂, TiIr at 1.9 Å, which ranks 0.06 J/m² behind: contact potential −1.01 eV and work of separation 2.49 J/m², with a bare work function of 5.16 eV for TiIr₃ and Bi–Ir nearest across (its joined cell's furthest atom, of Bi, moved 3.14 Å; less sure, for a rearranged joined cell)", "another pair of endings ties with the first, in this ranking or in the potential's alone, so its values could have come first"], "bonding": "shortest distance across 2.82 Å (Bi–Ti, the film's atom first); contacts within 1.17 times their covalent radii and 0.7 Å of both atoms' shortest: Bi–Ti 18.1 per nm² at 2.82–3.46 Å, Bi–Ir 18.1 per nm² at 2.83–2.97 Å", "structure": {"cell_A": [[-7.682, 0.0, 0.0], [-3.841, -11.522, 0.0], [0.0, 0.0, 35.84]], "symbols": "Ir Ir Ti Ir Ir Ir Ti Ir Ir Ir Ti Ir Ir Ir Ti Ir Ir Ir Ti Ir Ir Ir Ti Ir Ir Ir Ti Ir Ir Ir Ti Ir Ir Ir Ti Ir Ir Ir Ti Ir Ir Ir Ti Ir Ir Ir Ti Ir Ir Ir Ti Ir Ir Ir Ti Ir Ir Ir Ti Ir Ir Ir Ti Ir Ir Ir Ti Ir Ir Ir Ti Ir Bi Bi Bi Bi Bi Bi Bi Bi Bi Bi Bi Bi Bi Bi Bi Bi Bi Bi Bi Bi Bi Bi Bi Bi Bi Bi Bi Bi Bi Bi", "substrate_atoms": 72, "positions_from_the_learned_potential_A": [[-7.68, -5.76, 7.11], [-5.76, -7.68, 7.11], [-7.68, -7.68, 8.94], [-5.76, -5.76, 8.92], [-7.68, -5.76, 10.86], [-5.76, -7.68, 10.87], [-7.68, -7.69, 12.72], [-5.76, -5.76, 12.78], [-7.68, -5.76, 14.67], [-5.76, -7.68, 14.69], [-7.69, -7.66, 16.44], [-5.76, -5.75, 16.61], [-7.68, -1.92, 7.11], [-5.76, -3.84, 7.11], [-7.68, -3.84, 8.94], [-5.76, -1.92, 8.92], [-7.68, -1.92, 10.86], [-5.76, -3.84, 10.87], [-7.68, -3.83, 12.73], [-5.76, -1.91, 12.8], [-7.67, -1.9, 14.74], [-5.76, -3.82, 14.7], [-7.67, -3.86, 16.43], [-5.76, -1.92, 16.74], [-3.84, -5.76, 7.11], [-9.6, -7.68, 7.11], [-3.84, -7.68, 8.94], [-9.6, -5.76, 8.92], [-3.84, -5.76, 10.86], [-9.6, -7.68, 10.87], [-3.84, -7.69, 12.73], [-9.6, -5.76, 12.78], [-3.84, -5.76, 14.67], [-9.6, -7.69, 14.7], [-3.83, -7.66, 16.43], [-1.92, -5.77, 16.61], [-3.84, -1.92, 7.11], [-1.91, -3.84, 7.11], [-3.84, -3.84, 8.94], [-1.92, -1.92, 8.92], [-3.84, -1.92, 10.86], [-1.92, -3.84, 10.87], [-3.84, -3.83, 12.72], [-1.92, -1.91, 12.8], [-3.85, -1.91, 14.74], [-1.92, -3.84, 14.69], [-3.85, -3.86, 16.44], [-1.92, -1.98, 16.7], [-7.68, -9.6, 7.11], [-1.91, -0.0, 7.11], [-7.68, -11.52, 8.94], [-5.76, -9.6, 8.92], [-7.68, -9.6, 10.86], [-5.76, -11.52, 10.87], [-7.69, -11.52, 12.74], [-5.76, -9.62, 12.8], [-7.69, -9.62, 14.74], [-5.76, -11.52, 14.75], [-3.77, -0.0, 16.55], [-5.76, -9.54, 16.7], [-3.84, -9.6, 7.11], [-5.76, -0.0, 7.11], [-11.52, -11.52, 8.94], [-9.6, -9.6, 8.92], [-3.84, -9.6, 10.86], [-9.6, -11.52, 10.87], [-11.51, -11.52, 12.74], [-9.6, -9.62, 12.8], [-3.83, -9.62, 14.74], [-9.6, -11.52, 14.78], [-0.06, -0.0, 16.54], [-9.6, -9.6, 16.74], [-8.57, -11.51, 28.73], [-5.98, -2.29, 27.12], [-3.35, -2.3, 24.58], [-8.41, -11.52, 22.98], [-2.0, -4.48, 20.92], [-7.84, -2.31, 18.85], [-0.89, -2.29, 28.73], [-2.13, -4.59, 27.12], [-7.19, -4.61, 24.58], [-0.8, -2.29, 22.96], [-5.84, -7.04, 20.92], [-3.86, -5.8, 18.7], [-8.57, -6.9, 28.73], [-9.82, -9.2, 27.12], [-7.19, -9.22, 24.58], [-8.41, -6.83, 22.89], [-5.79, -11.52, 20.38], [-4.01, -9.21, 18.86], [-4.73, -4.59, 28.73], [-5.98, -6.89, 27.12], [-3.35, -6.91, 24.58], [-4.57, -4.68, 22.89], [-7.49, -9.19, 18.89], [-7.7, -5.72, 18.7], [-4.73, -9.2, 28.73], [-5.98, -11.5, 27.12], [-11.04, -11.52, 24.58], [-4.64, -9.23, 22.96], [-3.64, -2.33, 18.89], [-9.59, -11.52, 18.89]], "relaxed_positions_A": [[-7.68, -5.76, 7.11], [-5.76, -7.68, 7.11], [-7.68, -7.68, 8.94], [-5.76, -5.76, 8.92], [-7.68, -5.76, 10.86], [-5.76, -7.68, 10.87], [-7.68, -7.69, 12.73], [-5.76, -5.76, 12.75], [-7.68, -5.76, 14.67], [-5.76, -7.69, 14.71], [-7.68, -7.65, 16.4], [-5.76, -5.76, 16.58], [-7.68, -1.92, 7.11], [-5.76, -3.84, 7.11], [-7.68, -3.84, 8.94], [-5.76, -1.92, 8.92], [-7.68, -1.92, 10.86], [-5.76, -3.84, 10.87], [-7.68, -3.83, 12.73], [-5.76, -1.91, 12.78], [-7.68, -1.9, 14.75], [-5.76, -3.83, 14.7], [-7.68, -3.87, 16.4], [-5.76, -1.94, 16.69], [-3.84, -5.76, 7.11], [-9.6, -7.68, 7.11], [-3.84, -7.68, 8.94], [-9.6, -5.76, 8.92], [-3.84, -5.76, 10.86], [-9.6, -7.68, 10.87], [-3.84, -7.7, 12.73], [-9.6, -5.76, 12.75], [-3.84, -5.76, 14.67], [-9.6, -7.69, 14.7], [-3.84, -7.65, 16.4], [-1.92, -5.77, 16.59], [-3.84, -1.92, 7.11], [-1.91, -3.84, 7.11], [-3.84, -3.84, 8.94], [-1.92, -1.92, 8.92], [-3.84, -1.92, 10.86], [-1.92, -3.84, 10.87], [-3.84, -3.83, 12.73], [-1.92, -1.91, 12.78], [-3.84, -1.9, 14.76], [-1.92, -3.83, 14.71], [-3.84, -3.87, 16.4], [-1.91, -1.95, 16.74], [-7.68, -9.6, 7.11], [-1.91, -0.0, 7.11], [-7.68, -11.52, 8.94], [-5.76, -9.6, 8.92], [-7.68, -9.6, 10.86], [-5.76, -11.52, 10.87], [-7.68, -11.52, 12.74], [-5.76, -9.61, 12.78], [-7.68, -9.62, 14.76], [-5.76, -11.52, 14.79], [-3.84, 0.0, 16.5], [-5.76, -9.57, 16.73], [-3.84, -9.6, 7.11], [-5.76, -0.0, 7.11], [-11.52, -11.52, 8.94], [-9.6, -9.6, 8.92], [-3.84, -9.6, 10.86], [-9.6, -11.52, 10.87], [-11.52, -11.52, 12.74], [-9.6, -9.61, 12.78], [-3.84, -9.62, 14.75], [-9.6, -11.52, 14.77], [0.01, 0.0, 16.5], [-9.61, -9.58, 16.69], [-8.61, -11.51, 28.73], [-6.01, -2.28, 27.13], [-3.39, -2.3, 24.58], [-8.47, -11.52, 22.98], [-2.01, -4.55, 20.96], [-7.67, -2.5, 18.85], [-0.92, -2.29, 28.73], [-2.17, -4.59, 27.13], [-7.23, -4.61, 24.58], [-0.8, -2.32, 22.97], [-5.87, -6.98, 20.96], [-3.84, -5.79, 18.67], [-8.61, -6.9, 28.73], [-9.85, -9.2, 27.13], [-7.23, -9.21, 24.58], [-8.46, -6.86, 22.87], [-5.77, -11.52, 18.91], [-3.82, -9.03, 18.86], [-4.77, -4.59, 28.73], [-6.01, -6.89, 27.13], [-3.39, -6.91, 24.58], [-4.6, -4.66, 22.86], [-7.68, -9.01, 18.87], [-7.68, -5.73, 18.66], [-4.77, -9.2, 28.73], [-6.01, -11.5, 27.13], [-11.07, -11.52, 24.58], [-4.65, -9.19, 22.97], [-3.84, -2.5, 18.87], [-9.59, -11.52, 18.88]], "largest_force_eV_per_A": 0.048}, "notes_on_the_results": {"warnings": ["Bi has few states at its Fermi level, which its faces, strain or doping can therefore move, and it's calculated without spin–orbit coupling.", "The joined cell has rearranged, moving an atom of Bi in Bi by 3.6 Å, and another search could end elsewhere."]}, "run_times": ["structure search with the learned potential PET-MAD and D3 (102 atoms): 216 s on 16 vCPUs (AMD EPYC).", "r²SCAN+rVV10 relaxation of a slab in our DFT code, 5 runs (30 to 102 atoms): 43 to 426 s each on 16 vCPUs (Intel Xeon).", "r²SCAN+rVV10 single point of a slab in our DFT code, 2 runs (102 atoms): 384 to 414 s each on 60 vCPUs (Intel Xeon).", "r²SCAN+rVV10 single point of a slab in our DFT code, 3 runs (30 to 72 atoms): 65 to 344 s each on 16 vCPUs (Intel Xeon)."]}